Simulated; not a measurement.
{"formula": "Li2Pd3P", "space_group": "R-3m", "property": "plasma frequency and Fermi velocity", "method": {"name": "r²SCAN", "program": "The DFT code and BoltzTraP2 26.3.1", "known_error": "In our tests on 28 metals, its plasma frequencies missed the measured ones by 13% in the median and were mostly too high, most of all in the magnets Fe and FeSn, at 1.7 and 2.6 times the measured."}, "notes": ["BoltzTraP2 interpolated the bands from 670 irreducible k-points. The sums over the Fermi surface are at 300 K, without spin–orbit coupling. The plasma frequency is Drude's, unscreened. All electrons are taken to have one mean free path λ, which isn't calculated. Correlations that make electrons heavier are left out."], "structure": {"cell": {"a": 5.415, "c": 10.739}, "sites": [["Li", "6c", 0, 0, 0.3752], ["Pd", "9d", 0.5, 0, 0.5], ["P", "3a", 0, 0, 0]], "relaxed_in": "r²SCAN", "starting_structure": "a calculated one from the Open Quantum Materials Database"}, "values": {"plasma_frequency_eV": 4.46, "rms_fermi_velocity_1e5_m_per_s": 6.12, "resistivity_times_mean_free_path_1e-16_ohm_m2": 15.8, "lowest_plasma_frequency_eV": 4.33, "highest_plasma_frequency_eV": 4.69, "resistivity_times_mean_free_path_along_best_axis_1e-16_ohm_m2": 13.4, "resistivity_times_mean_free_path_along_worst_axis_1e-16_ohm_m2": 17.3}, "ground_state": {"method": "r²SCAN", "program": "dft", "energy_above_hull_meV_per_atom": 45, "magnetic_order": "none"}, "notes_on_the_results": {"notes": ["The plasma frequency is 4.33 eV in the ab plane and 4.69 along c, with a root mean square of 4.46. On their own k-mesh, these sums have 0.31 states per eV and atom at the Fermi level.", "The resistivity times λ is 17.3 × 10⁻¹⁶ Ω m² in the ab plane and 13.4 along c, with a harmonic mean of 15.8.", "The remaining notes are on the crystal's structure and ground state.", "The crystal lies 45 meV per atom above another structure of this formula, one built by analogy with a form of Li₂Pd₃B, in space group P4_332."]}, "run_times": {"this_property": ["r²SCAN single point with band energies, 4 runs (6 atoms, 8×8×8 k-mesh): from 11 s (bands at 116 k-points) to 16 s (bands at 320 k-points) on 4 vCPUs (Intel Xeon), summing to 54 s.", "r²SCAN single point with band energies (6 atoms, 8×8×8 k-mesh, bands at 670 k-points): 8 s on 16 vCPUs (Intel Xeon).", "BoltzTraP2, band interpolation and Boltzmann transport, 3 runs (6 atoms, 4 bands): from 7 s (116 irreducible k-points) to 7 s (670 irreducible k-points) on 4 vCPUs (AMD EPYC), summing to 21 s.", "Together these used 7.1 vCPU-minutes."]}}